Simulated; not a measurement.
{"formula": "AgTaO3", "space_group": "R3c", "property": "the band gap as a Kohn–Sham gap plus an explicit derivative discontinuity", "method": {"name": "the GLLB-SC potential, starting from the crystal as relaxed in r²SCAN", "program": "GPAW 26.7.0", "run_in": "GLLB-SC", "in_general": "Kuisma and colleagues' potential (2010) models exact exchange, and jumps when an electron is added. It runs self-consistently on the ground state's structure, in any antiferromagnetic order, without spin–orbit coupling. Against measured gaps (Tran and Blaha's list, 2017), at measured cells, ours err by 0.35 eV without bias for 29 common s–p semiconductors. They average 0.8 eV too high for 19 wide-gap insulators, and 0.9 too low for four copper(I) compounds. GPAW gives the levels and the discontinuity, and our own scripts find the band edges. Any check in JDFTx uses pseudopotentials from an atomic solver of our own, since it can't read GPAW's files."}, "structure": {"cell": {"a": 5.522, "c": 13.766}, "sites": [["Ag", "6a", 0, 0, 0], ["Ta", "6a", 0, 0, 0.2511], ["O", "18b", -0.0006, 0.4417, 0.4982]], "relaxed_in": "r²SCAN", "starting_structure": "a measured one from the Crystallography Open Database"}, "values": {"band_gap_in_GLLB-SC_in_eV": 4.39, "excess_of_the_least_direct_gap_over_the_band_gap_in_GLLB-SC_in_eV": 0.04}, "notes_on_the_results": {"notes": ["Band gap in GLLB-SC, by GPAW, on the structure that r²SCAN gave: 4.39 eV, indirect, from a point near k = (0.53, 0, 0.11) to Γ. The least direct gap is 4.43 eV, at Γ. Here k is in the reciprocal axes of the conventional cell.", "The Kohn–Sham levels lie 2.96 eV apart, and the derivative discontinuity raises the empty ones by 1.43 eV.", "Band gap in r²SCAN itself, by our DFT code in the ground state: 2.34 eV, indirect, from a point near k = (0.53, 0, 0.11) to the zone-boundary point k = (0, 0.5, 1)."]}, "run_times": {"this_calculation": ["GPAW, GLLB-SC ground state and band-edge search (10 atoms, 4×4×4 k-mesh): 91 s on 16 vCPUs (AMD EPYC)."]}}